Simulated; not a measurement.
{"formula": "Sr2MnTiO6", "space_group": "Fm-3m", "property": "magnetic ground state among collinear orders", "method": {"name": "r²SCAN+U (U = 1.7 eV on Mn and 1.4 eV on Ti)", "program": "dft", "known_error": "On oxides and halides with a U in our tests, it told rightly whether a magnet has a net moment or is an antiferromagnet in 158 of 184, missed measured ordered moments by 0.3 μB on average, and gave an order to 10 of 11 that really have none. Its competing phases and elements may have used one too. Put on one zero, their energies agreed within 0.13 meV per atom in nine of ten, but about one magnetic run in fifty ended in another state."}, "notes": ["The moments are spins alone, and a site's is that within a sphere whose radius is about 0.4 of its atom's shortest bond.", "In our tests on oxides, the gap in r²SCAN with a U missed measured ones by 0.5 eV on average, and was about as often too wide as too narrow."], "caution": "Some of these results are doubtful; see the notes after them.", "structure": {"cell": {"a": 7.702}, "sites": [["Sr", "8c", 0.25, 0.25, 0.25], ["Mn", "4a", 0, 0, 0], ["Ti", "4b", 0.5, 0.5, 0.5], ["O", "24e", 0.2465, 0, 0]], "relaxed_in": "r²SCAN+U (U = 1.7 eV on Mn and 1.4 eV on Ti)", "starting_structure": "a calculated one from the Materials Project"}, "values": {"magnetic_order": "antiferromagnetic", "kind_of_order_is_decided_in_this_method": true, "net_moment_μB_per_formula_unit": 0.0, "site_moments_μB": {"Mn": [2.54, -2.54]}, "list_of_orders": [{"order": "the ground state's order (spins opposed in 2/3 of the Mn–Mn pairs at 5.45 Å)", "energy_meV_per_magnetic_atom": -19.3}, {"order": "spins opposed in half of the Mn–Mn pairs at 5.45 Å", "energy_meV_per_magnetic_atom": -18.0}, {"order": "parallel spins", "energy_meV_per_magnetic_atom": 0}, {"order": "no moments", "energy_meV_per_magnetic_atom": 2952}]}, "ground_state": {"method": "r²SCAN+U", "program": "dft", "energy_above_hull_meV_per_atom": 0}, "notes_on_the_results": {"notes": ["By their coarse meshes of k-points, the list's energies can be several meV off.", "Spins are opposed in 2/3 of the Mn–Mn pairs at 5.45 Å and in none at 7.70 Å. The spins form alternating (100) layers, 3.9 Å apart.", "This is the lowest state found from four collinear starts. The list's distances and energies, per Mn, are from rougher runs with fewer k-points, on the structure relaxed from parallel spins. With the full k-points, and relaxed only where that promised a gain, this state lies 18.6 meV per Mn below parallel spins. Relaxing this order promised next to no gain, so its structure is the one to which the parallel start relaxed. In rougher runs, whose k-points may differ, another magnetic order has nearly the lowest one's energy, and a gap in r²SCAN+U that is about 0.5 eV wider. In the list, the state at +2952 is a metal."]}}